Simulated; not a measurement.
{"material": "AlN with Ca on 16.7% of the cation sites and Ti on 16.7% of the cation sites, as a (0001) film at 0% biaxial strain", "series": ["AlN with 8 X on cation sites and 8 Ti on cation sites, in a cell of 48 formula units, as a film at 0% strain: the element X changes", "AlN with n Ca on cation sites and n Ti on cation sites, in a cell of 48 formula units, as a film at 0% strain: the number n changes", "AlN with 8 Ca on cation sites and 8 X on cation sites, in a cell of 48 formula units, as a film at 0% strain: the element X changes", "AlN with 8 Ca on cation sites and 8 Ti on cation sites, in a cell of 48 formula units, as a film: the strain changes"], "method": "Plane-wave PAW DFT in our DFT code, with static nuclei, in a neutral periodic cell of 48 formula units, Al32Ca8Ti8N48. Structures were searched with the learned potential PET-MAD, which also proposed the steps, and relaxed on r²SCAN+rVV10's forces at the k-point (¼, ¼, ¼). Values in r²SCAN, PBEsol and LDA are each relaxed again in that functional, on its own lattice, and HSE06's are single points on the r²SCAN+rVV10 structures. Energies, gaps and charges are taken on four k-points that include Γ, after a search for lower electronic states, which also tries spin in the main method, and in the others if the gap is narrow. A gap is between the last filled and the first empty level there, a defect's included. The smooth cutoff is centred at 570 eV, or 510 eV in HSE06. The film is a bulk cell with no surfaces, whose plane is held at this strain from the same composition's stress-free wurtzite phase (positive is tensile). Its height is free. The cations are in one fixed quasi-random arrangement. VASP 6.6.1 repeated the r²SCAN+rVV10 points at (¼, ¼, ¼) and 600 eV. Coordinations are Hoppe's effective ones, with their weighted bond lengths. The dopants' and vacancies' sites aren't searched again in the reversed state, so it can differ in energy. Uniform reversal is a climbing elastic band on which the columns of atoms along c are held in step. The atoms are otherwise free. A barrier is its top over the starting state. That top wasn't tested for a second unstable direction, so a lower way may lie beside it. The polarisation is half the charge that a reversal moves along c, by Berry phases. Those phases, and the images' and the reversed state's energies, are at (¼, ¼, ¼). The steepest slope is the field along c at which the band's own path would run downhill throughout. Nothing is relaxed in a field, so it only estimates the intrinsic coercive field. Real films switch by nuclei and moving walls, at lower fields. The free path holds no atoms, and its barrier depends on the cell's size. It was searched with PET-MAD, on which its way between the saddles rests. The other methods have only the saddle that is highest in the main one.", "known_errors": ["The checks against measurements give mean differences, for r²SCAN+rVV10 unless another method is named. Our marks were set beforehand. A value's is in brackets, and changes between compositions or stresses have to be within 50% of their size, with 80% going the right way.", "The polarisation, against the remanent one of AlScN, AlBN, AlYN, AlGdN, GaScN and ZnMgO films: 7% off on 15 values (mark 10%); the changes are 37% off; 6 of 6 go the right way. This met our marks.", "The steepest slope of a uniform reversal's energy against its polarisation, in stress-free cells, against alloy films' coercive fields: 4.0 times as large on 9 values (mark 50%). This missed our marks. In clamped AlScN it's 6 times. Films switch by nuclei and moving walls.", "That slope's relative changes, against those of coercive fields: the changes are 39% off; 12 of 14 go the right way. This met our marks.", "Barriers have no measured values. Other dopants weren't checked, nor the effects of vacancies.", "VASP's r²SCAN+rVV10 differs by 1% on 6 barriers (of 228 meV per formula unit on average).", "In undoped crystals, on 24 barriers (of 409 meV per formula unit on average), the differences from the RPA are 3% for r²SCAN+rVV10, 4% for r²SCAN, 8% for PBEsol, 4% for LDA and 2% for HSE06.", "The free path is searched twice, the second time harder, and the lower sound one is kept. ", "Our DFT code warns that the Berry phases' mesh is coarse, but 2×2×4 k-points changed 7 polarisations by 0.2% at most.", "Another quasi-random arrangement of the dopants changed 12 uniform barriers by 4% on average, and 19 meV per formula unit at most."], "starting_state": {"r²SCAN+rVV10": {"a_A": 3.25, "c_A": 5.098, "c_over_a": 1.569, "mean_u": 0.3878, "least_and_most_buckling_of_a_column_A": [0.17, 0.73], "volume_per_cation_site_A3": 23.31, "by_element": {"Al": {"coordination": 3.9, "bond_A": 1.903, "bader_charge_e": 2.49}, "Ca": {"coordination": 4.0, "bond_A": 2.273, "bader_charge_e": 1.43}, "Ti": {"coordination": 3.8, "bond_A": 1.924, "bader_charge_e": 2.02}, "N": {"coordination": 3.5, "bond_A": 1.918, "bader_charge_e": -2.23}}, "mean_stress_in_the_plane_GPa": 0.0}, "gap_eV": {"r²SCAN+rVV10": 1.61, "HSE06": 2.48}}, "uniform_reversal": {"by the layered hexagonal structure": {"motion": "Each buckled layer flattens, and buckles the other way.", "barrier_meV_per_formula_unit": {"r²SCAN+rVV10": 334.7, "r²SCAN": 343.7, "PBEsol": 289.6, "LDA": 285.9, "HSE06": 337.0, "r²SCAN+rVV10 in VASP": 330.8}, "polarisation_uC_per_cm2": {"r²SCAN+rVV10": 118.8, "r²SCAN": 118.8, "PBEsol": 117.7, "LDA": 119.0}, "steepest_slope_as_a_field_there_and_back_MV_per_cm": {"r²SCAN+rVV10": [31.2, 29.6], "r²SCAN": [31.6, 29.9], "PBEsol": [27.8, 26.2], "LDA": [28.3, 26.6]}, "reversed_state's_energy_meV_per_formula_unit": {"r²SCAN+rVV10": -5.3, "r²SCAN": -4.3, "PBEsol": -4.9, "LDA": -5.8}, "r²SCAN+rVV10": {"anions'_mean_travel_against_the_cations_A": 1.138, "effective_charge_of_an_anion_over_that_travel_e": -3.04, "images": {"charge_switched_uC_per_cm2": [0.0, 4.6, 13.6, 29.0, 52.2, 81.8, 115.4, 149.9, 181.7, 207.0, 222.9, 232.6, 237.7], "energy_meV_per_formula_unit": [0.0, 11.3, 49.9, 119.2, 211.2, 297.8, 334.2, 297.3, 208.2, 113.4, 45.2, 6.1, -5.3], "largest_force_left_eV_per_A": 0.04}}, "top": {"r²SCAN+rVV10": {"a_A": 3.25, "c_A": 4.546, "c_over_a": 1.399, "mean_u": 0.4973, "least_and_most_buckling_of_a_column_A": [-0.01, 0.05], "volume_per_cation_site_A3": 20.79, "by_element": {"Al": {"coordination": 3.5, "bond_A": 1.851, "bader_charge_e": 2.51}, "Ca": {"coordination": 4.6, "bond_A": 2.19, "bader_charge_e": 1.37}, "Ti": {"coordination": 3.8, "bond_A": 1.908, "bader_charge_e": 2.02}, "N": {"coordination": 3.3, "bond_A": 1.879, "bader_charge_e": -2.24}}, "mean_stress_in_the_plane_GPa": -25.6}, "gap_eV": {"r²SCAN+rVV10": 0.78, "HSE06": 1.54}}}}, "lowest_free_path_found": {"search": "PET-MAD relaxed 10 paths, towards 1 reversed state. The one that was kept, by its r²SCAN+rVV10 top, began as the route by the layered hexagonal structure, taken by single columns. It has 20 high summits in PET-MAD, of which r²SCAN+rVV10 refined 1.", "barrier_meV_per_formula_unit": {"r²SCAN+rVV10": 52.0, "r²SCAN": 49.9, "PBEsol": 49.9, "LDA": 51.3, "HSE06": 48.7, "r²SCAN+rVV10 in VASP": 51.5}, "r²SCAN+rVV10": {"barrier_eV_per_cell": 2.5, "barrier_over_the_lowest_uniform_one": 0.16, "columns_at_the_top": {"under a fifth of the way": 8, "on their way": 2, "over four fifths of the way": 14}}, "top": {"r²SCAN+rVV10": {"a_A": 3.25, "c_A": 5.127, "c_over_a": 1.578, "mean_u": 0.528, "least_and_most_buckling_of_a_column_A": [-0.71, 0.75], "volume_per_cation_site_A3": 23.45, "by_element": {"Al": {"coordination": 3.8, "bond_A": 1.895, "bader_charge_e": 2.49}, "Ca": {"coordination": 4.2, "bond_A": 2.295, "bader_charge_e": 1.44}, "Ti": {"coordination": 3.9, "bond_A": 1.922, "bader_charge_e": 2.02}, "N": {"coordination": 3.5, "bond_A": 1.911, "bader_charge_e": -2.24}}, "mean_stress_in_the_plane_GPa": -1.4}, "gap_eV": {"r²SCAN+rVV10": 1.85, "HSE06": 2.74}}}, "changes": {"from": "AlN with Ca on 16.7% of the cation sites and Ti on 16.7% of the cation sites, stress-free", "the barrier to uniform reversal by the layered hexagonal structure, in meV per formula unit": {"r²SCAN+rVV10": 164.8, "r²SCAN": 162.3, "PBEsol": 159.7, "LDA": 165.3, "HSE06": 162.4, "methods_agree_on_the_sign": "yes"}, "the barrier on the lowest free path found, in meV per formula unit": {"r²SCAN+rVV10": -9.0, "r²SCAN": -10.0, "PBEsol": -6.2, "LDA": -6.3, "HSE06": -10.5, "methods_agree_on_the_sign": "yes"}, "the polarisation that reverses by the layered hexagonal structure, in μC/cm²": {"r²SCAN+rVV10": -0.1, "r²SCAN": -0.1, "PBEsol": 0.0, "LDA": 0.0, "methods_agree_on_the_sign": "too close to tell"}}, "r²SCAN+rVV10_structure_at_the_top_by_the_layered_hexagonal_structure": {"cell_A": [[9.75, 0.0, 0.0], [0.0, 11.258, 0.0], [0.0, 0.0, 9.091]], "fractional_positions": {"Al": "0.0101 0.0167 0.9777; 0.1667 0.2547 0.9788; 0.0021 0.1637 0.2320; 0.9973 0.0045 0.4652; 0.1639 0.2532 0.4648; 0.9994 0.1714 0.7110; 0.1540 0.4212 0.7123; 0.9832 0.6756 0.2291; 0.1680 0.9199 0.2213; 0.9900 0.5020 0.4704; 0.9808 0.6661 0.7127; 0.1593 0.9133 0.7246; 0.3336 0.1603 0.2301; 0.4989 0.4088 0.2314; 0.4965 0.2495 0.4852; 0.3279 0.5062 0.9577; 0.5075 0.7272 0.9570; 0.5175 0.9118 0.2275; 0.5193 0.7418 0.4898; 0.5250 0.9032 0.7231; 0.8429 0.2488 0.9673; 0.6630 0.1709 0.2422; 0.6787 0.9996 0.4709; 0.8342 0.2461 0.4760; 0.6703 0.1653 0.7077; 0.8416 0.4084 0.7159; 0.6648 0.4804 0.9637; 0.8363 0.9290 0.2094; 0.6719 0.4933 0.4840; 0.8225 0.7606 0.4771; 0.6864 0.6572 0.7254; 0.8454 0.9272 0.7298", "Ca": "0.1685 0.4214 0.2216; 0.3527 0.9842 0.9726; 0.3481 0.9882 0.4750; 0.3154 0.1454 0.7190; 0.4976 0.4201 0.7216; 0.3278 0.6992 0.7219; 0.6629 0.0206 0.9720; 0.8090 0.7661 0.9673", "Ti": "0.9961 0.5008 0.9691; 0.1540 0.7513 0.9783; 0.1511 0.7512 0.4681; 0.4943 0.2551 0.9653; 0.3397 0.6728 0.2255; 0.3284 0.5052 0.4874; 0.8296 0.4085 0.2264; 0.6684 0.6573 0.2232", "N": "0.0039 0.0022 0.2253; 0.1654 0.2340 0.2256; 0.9986 0.1682 0.4684; 0.1549 0.4241 0.4729; 0.0131 0.0108 0.7146; 0.1443 0.2657 0.7144; 0.0055 0.1766 0.9722; 0.1674 0.4220 0.9629; 0.9734 0.5155 0.2124; 0.1537 0.7491 0.2231; 0.9816 0.6641 0.4631; 0.1450 0.9077 0.4586; 0.9921 0.5043 0.7228; 0.1234 0.7590 0.7195; 0.9971 0.6617 0.9753; 0.1488 0.9106 0.9849; 0.3423 0.9892 0.2240; 0.4975 0.2481 0.2231; 0.3307 0.1835 0.4607; 0.5020 0.4170 0.4680; 0.3414 0.9401 0.7226; 0.5088 0.2341 0.7287; 0.3273 0.1775 0.9864; 0.4875 0.4237 0.9818; 0.3591 0.5151 0.2369; 0.5092 0.7451 0.2300; 0.3359 0.6802 0.4633; 0.5398 0.8958 0.4592; 0.3069 0.5091 0.7011; 0.5372 0.7418 0.7156; 0.3304 0.6680 0.9850; 0.5330 0.8765 0.9875; 0.6735 0.0089 0.2346; 0.8362 0.2421 0.2285; 0.6656 0.1703 0.4683; 0.8357 0.4105 0.4660; 0.6755 0.0033 0.7061; 0.8334 0.2474 0.7132; 0.6705 0.2077 0.9798; 0.8344 0.4107 0.9745; 0.6641 0.4833 0.2287; 0.8246 0.7630 0.2283; 0.6751 0.6533 0.4562; 0.8419 0.9216 0.4756; 0.6948 0.5004 0.7164; 0.8293 0.7574 0.7050; 0.6521 0.6342 0.9887; 0.8552 0.9446 0.9609"}}, "run_times": ["one route's r²SCAN+rVV10 relaxations and elastic bands in our DFT code, with starts and steps from PET-MAD (96 atoms): 922 s on 8 vCPUs (AMD EPYC 9755).", "a search for paths with PET-MAD, and its r²SCAN+rVV10 saddles in our DFT code, 2 runs (96 atoms): 2,390 to 4,783 s each on 16 vCPUs (Intel Xeon 6975P-C).", "r²SCAN+rVV10 single points in our DFT code, with a search for lower electronic states and Bader charges (96 atoms): 623 s on 8 vCPUs (AMD EPYC 9755).", "the phases, bands and saddle relaxed again in r²SCAN, in our DFT code, with steps from PET-MAD (96 atoms): 507 s on 8 vCPUs (AMD EPYC 9755).", "r²SCAN single points in our DFT code, with a search for lower electronic states (96 atoms): 261 s on 8 vCPUs (AMD EPYC 9755).", "the phases, bands and saddle relaxed again in PBEsol, in our DFT code, with steps from PET-MAD (96 atoms): 380 s on 8 vCPUs (AMD EPYC 9755).", "PBEsol single points in our DFT code, with a search for lower electronic states (96 atoms): 285 s on 8 vCPUs (AMD EPYC 9755).", "the phases, bands and saddle relaxed again in LDA, in our DFT code, with steps from PET-MAD (96 atoms): 637 s on 8 vCPUs (AMD EPYC 9755).", "LDA single points in our DFT code, with a search for lower electronic states (96 atoms): 253 s on 8 vCPUs (AMD EPYC 9755).", "HSE06 single points in our DFT code, with a search for lower electronic states (96 atoms): 60 s on one H100.", "r²SCAN+rVV10 single points in our DFT code, with a search for lower electronic states and Berry phases (96 atoms): 532 s on 8 vCPUs (AMD EPYC 9755).", "r²SCAN single points in our DFT code, with a search for lower electronic states and Berry phases (96 atoms): 404 s on 8 vCPUs (AMD EPYC 9755).", "PBEsol single points in our DFT code, with a search for lower electronic states and Berry phases (96 atoms): 194 s on 8 vCPUs (AMD EPYC 9755).", "LDA single points in our DFT code, with a search for lower electronic states and Berry phases (96 atoms): 101 s on 8 vCPUs (AMD EPYC 9755)."]}